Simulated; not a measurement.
{"property": "capture of carriers at a defect's level", "host": "wurtzite GaN", "formula": "GaN", "space_group": "P6_3mc", "defect": "S on a site of N next to an interstitial H", "symbol": "S_N–H_i", "level": "(+2/+1)", "series": ["Capture at the levels of S_N–H_i in wurtzite GaN", "Capture at the (+2/+1) level of S_N in wurtzite GaN, alone and with a neighbouring defect", "Capture at the (+2/+1) level of H_i in wurtzite GaN, alone and with a neighbouring defect"], "method": "Every value is calculated by DFT, and not measured, in our plane-wave PAW DFT code. Each is under its method's name: the screened hybrid HSE06; DD-r²SCAN, which is r²SCAN with a share of 1/ε∞ = 0.184 of unscreened exact exchange; the middle-range hybrid HISS; or plain r²SCAN, whose gap is too narrow. The cell has 156 sites, on r²SCAN's lattice, with one mean-value k-point and smooth cutoffs centred on 480 eV (HSE06 and HISS) and 510 eV (DD-r²SCAN and r²SCAN). Each charge's start came from a search of many sites, shapes and spins in r²SCAN and HSE06, on an earlier build. HSE06 relaxed those starts. To find two states that a downhill path joins, one charge's structure is then given the other charge and relaxed. Each method relaxed both states at those spins, and followed each along the line through the minima, with closed shells kept unpolarised. Lower electronic states were searched for at both minima's structures, and not at the other points. The points take a looser SCF tolerance than the default, which moved a test's energy by under 0.2 meV. Where the carrier leaves its orbital on the defect, the difference of the two curves is extended as a straight line. Levels have Kumagai and Oba's correction (Phys. Rev. B 89, 195205), and count from that method's own band edges. The ions beyond the cell are added, as a second vibration that a point charge displaces, to the relaxation energies, Huang–Rhys factors, light, barriers and cross-sections. Cross-sections follow Alkauskas, Yan and Van de Walle (Phys. Rev. B 90, 075202), on each method's anharmonic curves. All take HSE06's electron–phonon coupling with the bands within 26 meV of the edge, uncorrected for the cell's charge, and a point charge's Sommerfeld factor at HSE06's harmonic mean mass. That analysis is by our own code. There is no spin–orbit coupling, dispersion term, vibrational entropy or narrowing of the gap by vibrations.", "lab_check": {"result": "This kind missed most of the marks that were set before it was compared with measurements. Only its levels passed. The figures are HSE06's, mostly for Si, Ge and GaN, and no gate oxide or silicon nitride was checked.", "levels": "Passed in HSE06 and DD-r²SCAN, and missed in the other two. 55 of 57 were found, and missed by 0.13 eV on average (10% of the gap), and by up to 0.67. DD-r²SCAN's missed by 0.13, HISS's by 0.18 and r²SCAN's by 0.28. Differences within a host missed by 0.14 eV, which is 90% of their mean size, though those over 0.2 eV had the right sign in 93% of pairs. The only three in oxides (Ga₂O₃ and ZnO) were all about 0.4 eV too shallow (34 to 71% of their depth). HSE06's gaps of GaN and AlN are 8% too narrow, and the other hybrids' 5 to 16% too wide. Oxides' gaps may be further off.", "relaxation_energies": "Missed. 20 were too large by 0.17 eV on average (53% of the measured mean), as an offset and not a factor, and the other hybrids' were larger still. In GaN about 0.07 eV of that comes from how the measured ones are defined. Changes within a host were good to 28%, and those over 0.1 eV had the right sign in 96% of pairs. Ten phonon energies were 37% too low, largely as they leave out the ions beyond the cell.", "light": "Missed. All 16 energies were too low, by 0.45 eV on average (17%; DD-r²SCAN's missed by 12% and HISS's by 11%) and by up to 1.3 in ZnO, though changes over 0.2 eV within a host all had the right sign. Ten widths in GaN were within 11% on average, but their order was unreliable.", "cross_sections": "Missed badly. 30 of 44 got a value. The 16 that release under three times their relaxation energy were off by a median factor of 10, and by up to 10⁵. The other 14 were off by a median factor of about 6,000, and by up to 10¹⁰ or more, nearly all too low, as were all 7 at attractive centres.", "barriers": "Missed. The cross-sections' own had a value for only 11, which missed by 0.02 eV on average, or as much as their size. Of the 16 classical barriers on the curves, 8 were under 0.1 eV, and the rest were 0.12 to 2.3 eV. So a high barrier or a small cross-section here doesn't show that the real capture is slow."}, "known_error": "A random sample, of 69 levels of 25 defects, was repeated in HSE06 in a cell about twice as large, at one k-point. In gaps over 2 eV the levels moved by 0.3% of the gap on average, the relaxation energies by 1.5% of their mean and the barriers by 5% of theirs. In narrower gaps those were 1.3%, 7% and 27%, the last mostly in a few cases. Cross-sections typically moved under twofold, but at worst by over 10⁵ (in Ge). By the later, fuller set of those repeats, about one in nine distances between the minima, and one in seven Huang–Rhys factors, moved by 10% or more. Searching 26 crossings in all coordinates changed their barriers by about 20% of their mean, and lowered 5 by over 0.1 eV. In a small cell, VASP's HSE06 repeated 172 sums of the two relaxation energies to 0.3% of their mean in the wider gaps, and to 0.5% in the narrower. In one more it ended in another electronic state, and was 55% higher. A barrier that rests on an extended curve is rough. Searching 61 defects again, with three times the random moves, found a lower state at 7 of their 183 stable charges (4%).", "definitions": "Q is the mass-weighted distance along the straight line from the higher charge's minimum (x = 0) to the lower's (x = 1). A charge's relaxation energy is its energy at the other's structure above its own minimum. Its phonon energy is from the cell's curvature along Q about that minimum, and its Huang–Rhys factor counts the phonons in its relaxation. A barrier on the curves is the least classical energy at which the two states meet, with the carrier at its band's edge. Tunnelling or a crossing off the line can make a real activation energy far lower, and a repulsive centre's field adds to it. Marcus's is (released − λ)²/4λ, for the mean relaxation energy λ, where the two are within twofold. A capture is inverted if it releases more than the final charge's relaxation energy. Light's energies are vertical ones, between the level and that band's edge. They're given where they lie in the gap and both charges keep the carrier on the defect, and don't show that it glows. A width is at half height, for a Gaussian. It takes one vibration along the line for all those in the cell, and so is narrower than they would give wherever soft and stiff ones both take part. A cross-section is for direct capture by many phonons alone, into one final structure, and is the coefficient over √(3kT/m), with the density-of-states mass. It leaves out capture through excited or hydrogen-like states, other vibrations, Auger capture and light, so a real one can be far larger. The carrier is taken to be in its band, though many oxides trap holes by themselves. A host's atom between the sites, with an empty site beside it, has sometimes just swung aside by about 1 Å, with its bonds whole. A small v is a vacancy.", "notes_with_values_in_HSE06_unless_they_name_another_method": ["Some of these results are doubtful; see the notes after them."], "band_gap_eV": {"HSE06": 3.21, "DD-r²SCAN": 3.69, "HISS": 4.06, "r²SCAN": 2.36}, "level_above_valence_band_eV": {"HSE06": 2.96, "DD-r²SCAN": 3.13, "HISS": 3.39, "r²SCAN": 2.31}, "distance_between_the_minima_u½Å": {"HSE06": 2.58, "DD-r²SCAN": 2.56, "HISS": 2.55, "r²SCAN": 2.48}, "longest_move_of_an_atom_Å": {"HSE06": 0.37, "DD-r²SCAN": 0.31, "HISS": 0.28, "r²SCAN": 0.28}, "part_of_each_relaxation_energy_from_ions_beyond_the_cell_eV": 0.14, "states": [{"charge": 2, "net_spin_μB": 0, "structure_in_HSE06": "One S lies on a 4-fold site of N, with 4 Ga at 2.26 to 2.30 Å and 1 H at 2.67 Å. One H lies between the sites, with 1 N at 1.01 Å. Those two atoms are 2.67 Å apart. Of the host's other atoms, these have drawn apart: Ga–N from 1.95 to 2.78 Å.", "relaxation_energy_eV": {"HSE06": 0.93, "DD-r²SCAN": 0.96, "HISS": 1.02, "r²SCAN": 0.83}, "phonon_energy_meV": {"HSE06": 32, "DD-r²SCAN": 32, "HISS": 33, "r²SCAN": 30}, "Huang_Rhys_factor": {"HSE06": 26.0, "DD-r²SCAN": 27.0, "HISS": 28.0, "r²SCAN": 24.0}}, {"charge": 1, "net_spin_μB": 1, "structure_in_HSE06": "One S lies on a 4-fold site of N, with 4 Ga at 2.27 to 2.30 Å and 1 H at 2.92 Å. One H lies between the sites, with 1 N at 1.05 Å. Those two atoms are 2.92 Å apart. Of the host's other atoms, these have drawn apart: Ga–N from 1.95 to 2.85 Å.", "relaxation_is_a_rough_one_from_an_extended_curve_in": "HSE06, DD-r²SCAN, HISS and r²SCAN", "relaxation_energy_eV": {"HSE06": 0.85, "DD-r²SCAN": 0.96, "HISS": 0.99, "r²SCAN": 0.79}, "phonon_energy_meV": {"HSE06": 34, "DD-r²SCAN": 35, "HISS": 36, "r²SCAN": 30}, "Huang_Rhys_factor": {"HSE06": 22.0, "DD-r²SCAN": 25.0, "HISS": 25.0, "r²SCAN": 23.0}}], "electron_capture": {"reaction": "S_N–H_i(+2) + e⁻ → S_N–H_i(+1)", "centre": "attractive", "energy_released_eV": {"HSE06": 0.26, "DD-r²SCAN": 0.56, "HISS": 0.66, "r²SCAN": 0.05}, "barrier_rests_on_an_extended_curve_in": "HSE06, DD-r²SCAN, HISS and r²SCAN", "barrier_on_the_curves_eV": {"DD-r²SCAN": 0.04, "HISS": 0.03}, "Marcus's_barrier_eV": {"HSE06": 0.11, "DD-r²SCAN": 0.04, "HISS": 0.03, "r²SCAN": 0.18}, "absorbed_light_that_frees_the_carrier_eV": {"HSE06": 1.18, "DD-r²SCAN": 1.52, "HISS": 1.69, "r²SCAN": 0.89}, "doubts_on_the_cross_section": "A value over 2.1e-13 cm² passes what s-wave scattering allows at 300 K, so it only shows that the capture is very fast.", "direct_multiphonon_cross_section_at_300_K_cm²": {"HSE06": 7.9e-14, "DD-r²SCAN": 1.2e-12, "HISS": 1.9e-12, "r²SCAN": 5.2e-15}, "its_range_among_the_hybrids_in_decades": 1.4, "in_HSE06": {"coupling_eV_per_u½Å": 0.25, "coupling_taken_at": "S_N–H_i(+1)", "Sommerfeld_factor_at_300_K": 15.0, "coefficient_at_300_K_cm³_per_s": 2.1e-06, "cross_section_cm²": {"150 K": 2.2e-14, "450 K": 1.3e-13}, "its_activation_energy_near_300_K_eV": 0.04}}, "hole_capture": {"reaction": "S_N–H_i(+1) + h⁺ → S_N–H_i(+2)", "centre": "repulsive", "energy_released_eV": {"HSE06": 2.96, "DD-r²SCAN": 3.13, "HISS": 3.39, "r²SCAN": 2.31}, "Marcus's_barrier_eV": {"HSE06": 1.2, "DD-r²SCAN": 1.23, "HISS": 1.41, "r²SCAN": 0.69}, "emitted_light_eV": {"HSE06": 2.03, "DD-r²SCAN": 2.17, "HISS": 2.37, "r²SCAN": 1.48}, "its_width_at_0_K_eV": {"HSE06": 0.45, "DD-r²SCAN": 0.46, "HISS": 0.47, "r²SCAN": 0.44}, "doubts_on_the_cross_section": "In HSE06 the capture releases over three times its relaxation energy, where one vibration gives far too little, and other routes usually take over.", "direct_multiphonon_cross_section_at_300_K_cm²": {"HSE06": "under 1e-24", "DD-r²SCAN": "under 1e-24", "HISS": "under 1e-24", "r²SCAN": "under 1e-24"}, "in_HSE06": {"coupling_eV_per_u½Å": 0.0069, "coupling_taken_at": "S_N–H_i(+1)", "Sommerfeld_factor_at_300_K": 0.0056}}, "agreement_between_methods": {"the_level_lies": {"in the gap's upper half": "HSE06, DD-r²SCAN, HISS and r²SCAN"}, "the_lower_barrier_on_the_curves_is": {"the electron's": "HSE06, DD-r²SCAN, HISS and r²SCAN"}, "the_electron's_capture_is": {"not inverted": "HSE06, DD-r²SCAN, HISS and r²SCAN"}, "the_hole's_capture_is": {"inverted": "HSE06, DD-r²SCAN, HISS and r²SCAN"}, "range_of_λ_among_the_hybrids_as_percent_of_its_mean": 13}, "atoms_in_HSE06": {"orbital_that_takes_the_carrier": "By Löwdin's projections at x = 0.5 and one k-point, which can make like atoms differ, it has 31% on Ga1 (mostly p), 12% on N1 (mostly p), 6% on N2 (mostly p) and 5% on N3 (mostly p), and 14% on the half of the atoms that is furthest from the defect.", "bonds_and_near_distances_that_change_most_Å_from_+2_to_+1": ["Ga1–H1 1.913 → 1.802", "Ga1–N4 1.861 → 1.944", "N3–Ga1 1.872 → 1.951", "Ga1–N2 1.885 → 1.951", "Ga7–N2 1.986 → 1.922", "Ga8–N3 1.978 → 1.922"], "columns": "atom | place at x = 0, in Å from the defect's middle | move to x = 1, in Å | moments at x = 0 and 1, in μB | Bader charges likewise", "nearest_atoms": ["S1 | 0.52 -0.18 -1.22 | -0.01 0.00 0.04 | 0.00 0.01 | -1.06 -1.07", "H1 | -0.52 0.18 1.22 | -0.09 0.29 0.21 | 0.00 0.08 | 0.25 0.22", "N1 | -1.29 0.83 1.27 | -0.22 0.16 -0.05 | 0.00 0.16 | -1.44 -1.51", "Ga1 | 1.01 -0.44 2.18 | -0.17 0.07 -0.11 | 0.00 0.32 | 1.62 1.27", "Ga2 | -1.38 0.92 -0.66 | -0.01 0.01 0.00 | 0.00 0.02 | 1.64 1.64", "Ga3 | 0.57 -2.32 -0.52 | 0.01 -0.01 0.02 | 0.00 0.01 | 1.64 1.63", "Ga4 | 2.41 0.85 -0.52 | 0.01 -0.01 0.02 | 0.00 0.01 | 1.64 1.63", "Ga5 | 0.56 -0.20 -3.52 | 0.00 0.00 0.04 | 0.00 0.01 | 1.64 1.63", "Ga6 | -2.75 -0.23 2.02 | -0.03 0.02 -0.01 | 0.00 0.01 | 1.70 1.70", "N2 | 0.59 -2.10 1.40 | 0.04 -0.09 0.00 | 0.00 0.07 | -1.66 -1.67", "N3 | 2.25 0.73 1.40 | 0.07 -0.01 0.01 | 0.00 0.06 | -1.66 -1.67", "N4 | 0.60 -0.23 3.98 | 0.03 -0.02 0.02 | 0.00 0.06 | -1.67 -1.68", "Ga7 | 2.22 -3.06 2.02 | 0.01 0.00 0.01 | 0.00 0.01 | 1.68 1.69", "Ga8 | 3.87 -0.22 2.02 | 0.00 -0.01 0.01 | 0.00 0.01 | 1.68 1.69"]}, "curves_in_HSE06": {"columns": "x | Q in u½Å | the cell's energy in eV above its own minimum, of S_N–H_i(+2) | of S_N–H_i(+1). Brackets mark a point that the curve leaves out, as one charge's electrons are changing their state there or before it, and a dash one that wasn't obtained.", "points": ["-1.70 | -4.39 | 2.604 | (2.951)", "-1.27 | -3.28 | 1.413 | (1.787)", "-0.85 | -2.20 | 0.614 | (1.006)", "-0.42 | -1.09 | 0.145 | (0.545)", "0.00 | 0.00 | 0.000 | (0.375)", "0.25 | 0.65 | 0.049 | (0.326)", "0.50 | 1.29 | 0.196 | 0.194", "0.75 | 1.94 | 0.440 | 0.055", "1.00 | 2.58 | 0.784 | 0.000", "1.41 | 3.63 | 1.560 | 0.163", "1.78 | 4.58 | 2.494 | 0.603", "2.18 | 5.63 | 3.748 | 1.391", "2.62 | 6.76 | 5.361 | 2.582"]}, "host_crystal": {"primitive_cell_Å": ["3.1839 0.0000 0.0000", "-1.5920 2.7574 0.0000", "0.0000 0.0000 5.1846"], "supercell_matrix": [[3, -1, 1], [-2, -3, 2], [1, -2, -2]], "nearest_image_Å": 12.6, "means_over_directions_in_r²SCAN": {"optical_permittivity": 5.43, "static_permittivity": 9.95, "mean_longitudinal_optical_phonon_meV": 91}, "masses_of_one_band_and_valley_in_HSE06": {"electron": {"density_of_states": 0.2, "harmonic_mean": 0.2}, "hole": {"density_of_states": 1.4, "harmonic_mean": 0.51}}}, "notes_on_the_results": {"notes_with_values_in_HSE06_unless_they_name_another_method": ["S_N–H_i(+1) is never the lowest charge (a negative U), by at least 0.78 eV: +2 and 0 are equal at 2.19 eV from the valence band's edge.", "In the search for starts this pair at +2 and +1 lay above its separated parts at every Fermi level, so there it isn't bound, and would last only while they can't move.", "When the lowest S_N–H_i(+2) was given an electron, a carrier stayed spread over the cell as it relaxed."]}, "run_times": ["HSE06 relaxation and search for lower electronic states in our DFT code, 4 runs (157 atoms): 21 to 27 s each on one H100.", "HSE06 in our DFT code: both charges' relaxations, the points of both curves, and the searches for lower electronic states (157 atoms): 176 s on one H100.", "HSE06 relaxation of the perfect supercell, and band edges in the primitive cell, in our DFT code (156 atoms): 19 s on one H200.", "HSE06 electron–phonon couplings with the band edges in our DFT code (157 atoms): 92 s on one H100.", "DD-r²SCAN in our DFT code: both charges' relaxations, the points of both curves, and the searches for lower electronic states (157 atoms): 194 s on one H100.", "DD-r²SCAN relaxation of the perfect supercell, and band edges in the primitive cell, in our DFT code (156 atoms): 17 s on one H200.", "HISS in our DFT code: both charges' relaxations, the points of both curves, and the searches for lower electronic states (157 atoms): 238 s on one H100.", "HISS relaxation of the perfect supercell, and band edges in the primitive cell, in our DFT code (156 atoms): 28 s on one H200.", "r²SCAN in our DFT code: both charges' relaxations, the points of both curves, and the searches for lower electronic states (157 atoms): 858 s on 32 vCPUs (AMD EPYC 9755).", "r²SCAN relaxation of the perfect supercell, and band edges in the primitive cell, in our DFT code (156 atoms): 12 s on one H200."]}